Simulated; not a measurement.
{"material": "amorphous SiO₂/largely crystalline HfO₂ with an oxide layer of 75% Ag and 25% C", "family": "dipole layers between amorphous silica and largely crystalline hafnia", "design": {"dopant": "C", "codopant": "Ag", "share": 75}, "added_cations_1e14_per_cm2": {"Ag": 5.44, "C": 1.81}, "method": "Learned potentials made this structure. NEP89 quenched the two films, and PET-MAD relaxed them, and then, with every mass set to 25 u, melted the middle of the stack at 5000 K, held it at 3200 K for 4.5 ps, cooled it to 1400 K in 9 ps and then to 100 K, and relaxed it. r²SCAN at 500 eV (PAW, Γ point, dipole correction) then relaxed it for up to 12 steps, towards 0.12 eV/Å. Atoms tagged 0 stayed where the potentials put them, and those tagged 2 moved as one body. The undoped stacks' and crystalline oxides' values were calculated beforehand in the DFT code, with the same PAW files. A threshold shift is the vacuum step of a blank, which is the same stack with a layer of HfO₂, less this stack's. In trials with C alone, no chain of bonds joined the silica to the hafnia in 12 of 16 cells. The shift of such a cell is that of two separate faces with the oxide between them, and not of a bonded gate stack. About half of the carbon was free CO₂.", "check_against_measurements": "This method missed its check: for six elements, differences between mean shifts were 0.32 V off, where 0.25 was allowed and predicting no change gives 0.44. That supports a large change's direction, and not its size. The other quantities are unchecked. No measured shift was compared for Ag. No measured shift was compared for C.", "limits": "There is no silicon channel, gate metal or fixed charge, and the layer was put at the interface by hand. The potentials have no explicit long-range electrostatics. PET-MAD's energies favour large dipoles more than r²SCAN's do, so it probably exaggerates differences between layers. The slab's free faces can set its gap. The melt's height is fixed by an assumed volume for each oxide, which the added thickness mostly repeats.", "note": "This is one small glass. Its step scatters from glass to glass by 0.6 to 1.2 V, depending on the layer, so only the mean of many is a prediction. A state's shares are as the DFT code divides it among the atoms, and another division would give other shares.", "zero_of_the_shifts": "The blank only adds HfO₂ to HfO₂, which should shift nothing, yet its vacuum step lies 0.26 ± 0.05 V from that of the stack with no layer, for an unknown cause. So the zero of these shifts is unsure by about that much, and those from the blank were mostly more negative than the measured ones.", "threshold_shift_of_all_cells_V": {"mean": -0.906, "standard_error": 0.093, "cells": 125, "mean_from_the_stack_with_no_layer": -0.631}, "r2SCAN": {"vacuum_step_hafnia_less_silica_eV": -1.193, "slab_gap_eV": 2.655, "highest_filled_state_shares": {"O": 0.41, "Si": 0.02, "Hf": 0.01, "Ag": 0.56, "C": 0.0}, "lowest_empty_state_shares": {"O": 0.39, "Si": 0.02, "Hf": 0.03, "Ag": 0.53, "C": 0.02}, "threshold_shift_V": -0.703, "largest_force_left_eV_per_angstrom": 2.066, "dopants": {"Ag": {"effective_coordination_number": 3.54, "oxygen_bond_angstrom": 2.338, "share_of_its_oxygens_on_Si": 0.68, "share_of_its_oxygens_on_Hf": 0.37}, "C": {"effective_coordination_number": 2.92, "oxygen_bond_angstrom": 1.287, "share_of_its_oxygens_on_Si": 0.0, "share_of_its_oxygens_on_Hf": 0.67}}, "Si_O_Si_bridges": 43, "oxygens_on_one_Si": 11, "O_O_bonds": 0}, "structure_from_the_learned_potentials": {"cell_angstrom": [10.5, 10.5, 29.0], "elements": "O O O O Si Si O Si Si Si Si O O Si O O O O Si O O O Si O O O Si Si O Si Si Si Si O O O O Si O O O Si O Si O O O O Si O O O O O O Si Si O Si O O O O O Si O O O O Si O O Hf O O O O O O O O O O O O O O Hf O Hf O Hf O O Hf O O O O O Hf Hf O Hf O O O O O Hf O Hf Hf Hf O Hf O Hf O Hf O O O O O O Hf Hf Hf O Hf O O O Hf Hf Hf O O O O Hf Hf O O Ag Ag O O Ag O Ag Ag O C Ag O C O", "tags": "111001101011111101001001001001000101011101111011100000110100111010100101112111121122211222112212121121212222222112221212121211122212112121121112111111111111111", "positions_angstrom": [[1.625, 3.479, 11.021], [5.035, 6.969, 13.492], [2.201, 2.745, 13.634], [1.158, 9.436, 7.375], [10.282, 9.322, 8.182], [8.871, 2.836, 11.682], [4.02, 10.245, 10.752], [3.871, 9.848, 6.69], [2.216, 2.358, 12.073], [7.702, 5.45, 6.641], [2.822, 9.901, 9.738], [3.852, 6.798, 10.677], [1.283, 6.128, 10.899], [3.532, 6.53, 13.989], [2.081, 8.614, 10.44], [9.638, 3.938, 12.613], [6.388, 6.367, 6.442], [8.874, 8.047, 15.246], [8.786, 3.986, 9.034], [4.925, 8.612, 6.52], [10.288, 4.49, 9.38], [4.45, 1.598, 9.011], [5.206, 7.167, 7.203], [5.946, 0.708, 17.054], [5.641, 7.363, 8.768], [8.546, 9.056, 5.602], [2.423, 7.226, 11.253], [4.771, 2.083, 7.498], [7.656, 3.997, 5.907], [1.24, 4.734, 10.059], [1.164, 9.407, 5.764], [3.706, 4.853, 8.098], [9.131, 0.048, 6.005], [4.883, 4.915, 9.238], [3.899, 6.18, 7.162], [8.088, 3.551, 10.41], [9.299, 10.493, 7.634], [9.418, 6.793, 16.081], [2.437, 0.141, 14.927], [6.887, 9.187, 17.218], [9.624, 7.906, 7.721], [8.053, 8.703, 14.0], [1.946, 4.188, 15.988], [4.675, 1.243, 10.583], [6.684, 9.475, 14.461], [0.422, 7.996, 5.356], [1.722, 0.626, 9.579], [6.297, 6.27, 11.153], [5.223, 6.336, 9.977], [3.931, 3.467, 7.266], [6.352, 2.299, 7.366], [4.395, 0.877, 6.455], [0.125, 0.099, 5.298], [2.744, 9.601, 5.505], [1.27, 0.964, 11.972], [0.417, 0.6, 10.579], [9.46, 7.758, 6.085], [3.42, 4.921, 13.859], [7.792, 2.586, 6.712], [8.871, 6.288, 5.865], [3.755, 2.146, 11.582], [8.707, 5.419, 15.604], [7.61, 7.485, 13.005], [8.246, 1.367, 5.722], [6.405, 6.437, 12.775], [8.867, 2.793, 7.923], [9.687, 1.652, 10.769], [2.251, 5.004, 8.797], [7.91, 5.144, 8.247], [2.925, 3.661, 14.791], [3.472, 9.816, 8.278], [10.207, 9.753, 9.801], [8.233, 4.007, 14.155], [0.508, 6.675, 16.112], [1.475, 9.476, 23.699], [8.813, 7.11, 17.635], [3.252, 6.885, 15.541], [7.894, 2.299, 12.842], [3.291, 6.029, 20.115], [6.718, 5.978, 23.702], [3.324, 7.74, 17.968], [8.317, 4.04, 18.158], [1.79, 7.726, 21.882], [9.533, 9.481, 23.65], [9.529, 5.985, 23.657], [8.354, 9.368, 20.066], [1.19, 9.947, 16.613], [5.57, 0.728, 23.271], [4.32, 4.235, 21.689], [8.162, 5.982, 22.18], [3.001, 9.346, 20.103], [1.9, 9.26, 18.423], [4.32, 0.728, 21.684], [7.046, 4.23, 21.886], [7.367, 5.688, 18.074], [7.045, 0.73, 21.886], [0.907, 7.396, 18.654], [4.276, 5.988, 23.647], [5.804, 6.11, 19.345], [3.313, 4.416, 17.973], [5.574, 4.23, 23.274], [4.456, 0.845, 19.482], [7.044, 7.73, 21.889], [4.414, 4.392, 19.576], [1.793, 0.728, 21.882], [9.572, 0.73, 21.696], [9.532, 2.48, 23.651], [6.719, 9.48, 23.702], [1.79, 4.232, 21.876], [2.908, 9.478, 22.166], [4.277, 9.481, 23.639], [9.243, 0.671, 19.509], [1.911, 2.806, 18.01], [0.327, 0.728, 23.277], [9.571, 4.232, 21.697], [5.57, 7.729, 23.275], [5.993, 4.833, 16.954], [0.328, 4.229, 23.278], [5.402, 9.598, 19.445], [0.325, 7.727, 23.28], [2.926, 0.724, 18.251], [1.474, 5.975, 23.7], [0.194, 9.728, 19.34], [1.475, 2.482, 23.693], [0.794, 4.565, 18.404], [3.075, 2.676, 19.977], [5.816, 2.897, 16.681], [2.91, 5.98, 22.169], [8.16, 9.48, 22.178], [4.277, 2.48, 23.638], [9.688, 3.958, 19.527], [6.719, 2.479, 23.698], [5.386, 2.606, 18.784], [8.023, 0.506, 17.857], [8.162, 2.479, 22.177], [9.628, 7.827, 19.518], [2.909, 2.481, 22.164], [8.417, 2.415, 20.145], [0.212, 2.14, 18.996], [9.572, 7.727, 21.696], [8.678, 5.976, 19.957], [2.02, 6.036, 17.222], [4.517, 7.796, 19.621], [4.319, 7.728, 21.686], [6.225, 1.214, 10.887], [0.734, 9.485, 13.763], [7.746, 0.622, 9.452], [9.094, 9.755, 13.346], [7.403, 2.741, 15.506], [8.489, 0.893, 14.824], [2.53, 7.325, 12.89], [6.504, 0.212, 12.723], [4.687, 0.098, 14.88], [1.489, 1.634, 16.302], [6.946, 10.413, 17.375], [5.111, 8.15, 16.246], [6.776, 5.007, 13.402], [1.732, 0.425, 15.944], [4.206, 2.862, 15.493]]}, "structure_after_r2SCAN": {"cell_angstrom": [10.5, 10.5, 29.0], "elements": "O O O O Si Si O Si Si Si Si O O Si O O O O Si O O O Si O O O Si Si O Si Si Si Si O O O O Si O O O Si O Si O O O O Si O O O O O O Si Si O Si O O O O O Si O O O O Si O O Hf O O O O O O O O O O O O O O Hf O Hf O Hf O O Hf O O O O O Hf Hf O Hf O O O O O Hf O Hf Hf Hf O Hf O Hf O Hf O O O O O O Hf Hf Hf O Hf O O O Hf Hf Hf O O O O Hf Hf O O Ag Ag O O Ag O Ag Ag O C Ag O C O", "tags": "111001101011111101001001001001000101011101111011100000110100111010100101112111121122211222112212121121212222222112221212121211122212112121121112111111111111111", "positions_angstrom": [[1.731, 3.328, 10.796], [5.669, 7.229, 13.163], [2.45, 3.096, 13.4], [1.158, 9.436, 7.375], [10.282, 9.322, 8.182], [9.091, 2.787, 11.549], [4.154, 10.135, 10.713], [3.871, 9.848, 6.69], [2.318, 2.347, 11.964], [7.702, 5.45, 6.641], [2.885, 9.776, 9.774], [4.061, 6.545, 10.726], [1.437, 5.978, 11.033], [4.215, 6.611, 13.697], [2.268, 8.387, 10.381], [10.017, 3.957, 12.272], [6.388, 6.367, 6.442], [10.253, 8.246, 14.178], [8.786, 3.986, 9.034], [4.925, 8.612, 6.52], [10.28, 4.524, 9.397], [4.45, 1.598, 9.011], [5.206, 7.167, 7.203], [6.726, 0.968, 16.528], [5.641, 7.363, 8.768], [8.546, 9.056, 5.602], [2.636, 7.053, 11.224], [4.771, 2.083, 7.498], [7.656, 3.997, 5.907], [1.259, 4.675, 10.048], [1.164, 9.407, 5.764], [3.706, 4.853, 8.098], [9.131, 0.048, 6.005], [4.987, 4.842, 9.137], [3.899, 6.18, 7.162], [8.124, 3.479, 10.397], [9.299, 10.493, 7.634], [10.434, 7.178, 15.428], [3.349, 0.567, 14.164], [7.769, 9.486, 16.549], [9.624, 7.906, 7.721], [9.197, 8.853, 13.04], [2.651, 4.321, 15.692], [4.742, 1.157, 10.535], [8.068, 9.724, 13.889], [0.422, 7.996, 5.356], [1.675, 0.365, 9.882], [6.652, 6.21, 10.896], [5.396, 6.22, 9.903], [3.931, 3.467, 7.266], [6.352, 2.299, 7.366], [4.395, 0.877, 6.455], [0.125, 0.099, 5.298], [2.744, 9.601, 5.505], [1.287, 1.046, 12.159], [0.334, 0.253, 10.916], [9.46, 7.758, 6.085], [4.168, 5.008, 13.513], [7.792, 2.586, 6.712], [8.871, 6.288, 5.865], [3.859, 2.044, 11.545], [9.307, 5.988, 15.212], [8.314, 7.574, 12.415], [8.246, 1.367, 5.722], [7.008, 6.593, 12.446], [8.867, 2.793, 7.923], [9.763, 1.536, 10.698], [2.251, 5.004, 8.797], [7.91, 5.144, 8.247], [3.511, 3.791, 14.412], [3.472, 9.816, 8.278], [10.176, 9.563, 9.791], [8.872, 4.272, 13.926], [1.436, 6.714, 15.627], [2.467, 9.913, 22.944], [9.846, 7.749, 16.898], [4.126, 6.946, 15.247], [8.253, 2.372, 12.865], [4.304, 6.432, 19.285], [7.709, 6.415, 22.946], [4.402, 8.274, 17.325], [9.61, 4.552, 17.341], [2.781, 8.163, 21.127], [10.525, 9.918, 22.894], [10.521, 6.422, 22.901], [9.34, 9.806, 19.335], [2.235, 10.059, 15.783], [6.562, 1.165, 22.515], [5.312, 4.672, 20.934], [9.154, 6.418, 21.424], [4.015, 9.939, 19.361], [2.928, 9.682, 17.682], [5.312, 1.165, 20.929], [8.037, 4.667, 21.131], [8.522, 6.112, 17.349], [8.036, 1.166, 21.13], [1.954, 7.82, 18.045], [5.268, 6.425, 22.892], [6.898, 6.647, 18.687], [4.408, 4.665, 17.281], [6.566, 4.667, 22.518], [5.39, 1.186, 18.832], [8.036, 8.167, 21.133], [5.594, 4.894, 18.799], [2.785, 1.165, 21.127], [10.564, 1.167, 20.94], [10.523, 2.916, 22.895], [7.71, 9.917, 22.946], [2.782, 4.669, 21.121], [3.9, 9.914, 21.41], [5.268, 9.918, 22.884], [10.166, 1.1, 18.738], [2.914, 3.043, 17.363], [1.319, 1.165, 22.522], [10.563, 4.669, 20.942], [6.561, 8.166, 22.519], [6.871, 5.036, 16.772], [1.32, 4.666, 22.522], [6.494, 10.019, 18.875], [1.317, 8.164, 22.525], [3.933, 1.14, 17.416], [2.466, 6.412, 22.945], [1.142, 10.177, 18.482], [2.466, 2.919, 22.938], [1.988, 4.952, 18.1], [4.048, 2.969, 19.282], [6.472, 3.173, 16.265], [3.902, 6.416, 21.413], [9.152, 9.917, 21.423], [5.269, 2.917, 22.883], [10.76, 4.338, 18.857], [7.71, 2.916, 22.942], [6.412, 2.911, 18.305], [8.886, 0.838, 17.122], [9.154, 2.916, 21.421], [10.623, 8.308, 18.779], [3.901, 2.918, 21.408], [9.37, 2.85, 19.384], [1.144, 2.514, 18.243], [10.564, 8.164, 20.94], [9.652, 6.428, 19.17], [2.99, 6.318, 16.919], [5.637, 8.244, 18.909], [5.311, 8.165, 20.931], [6.314, 1.216, 10.765], [1.769, 9.34, 13.348], [7.83, 0.491, 9.389], [10.142, 9.754, 12.072], [8.148, 3.088, 15.289], [9.37, 1.009, 14.328], [2.966, 7.31, 12.825], [7.058, 0.125, 12.29], [5.57, 0.581, 14.578], [2.193, 1.791, 15.676], [7.802, 10.706, 16.744], [6.051, 8.403, 15.491], [7.368, 5.242, 13.239], [2.613, 0.688, 15.189], [4.808, 2.974, 15.062]]}, "run_times": ["melt and quench of 2 cells with the learned potential PET-MAD, 64 runs (159 atoms): 2,135 to 7,452 s each on 4 vCPUs (AMD EPYC, Intel Xeon).", "r²SCAN relaxation, 126 runs (159 atoms): 114 to 886 s each on 16 vCPUs (AMD EPYC, Intel Xeon).", "HSE06 single point, 4 runs (159 atoms): 567 to 666 s each on 16 vCPUs (AMD EPYC, Intel Xeon)."]}